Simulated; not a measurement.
{"formula": "RbKTi4(PO4)6", "space_group": "R-3", "property": "band gap", "method": {"name": "HSE06, without phonons or spin–orbit coupling, but for the values that name the coupling", "program": "dft"}, "notes": ["HSE06's band edges were sought on its k-mesh, at points where the ground state's bands lie at or near their edges, and where its own levels pointed to a narrower gap. So a place that symmetry doesn't fix is usually taken from those bands, and is only rough.", "Coordinates of k are in the reciprocal axes of the conventional cell."], "values": {"band_gap_eV": 4.49, "gap_type": "indirect, but nearly direct", "valence_top_at": "Γ", "conduction_bottom_at": "near k = (0, 0, 1)", "least_direct_gap_eV": 4.51, "least_direct_gap_at": "near k = (0, 0, 0.8)", "band_gap_with_spin_orbit_eV": 4.49}, "structure": {"cell": {"a": 8.335, "c": 23.391}, "sites": [["Rb", "3a", 0, 0, 0], ["K", "3b", 0, 0, 0.5], ["Ti", "6c", 0, 0, 0.1514], ["Ti", "6c", 0, 0, 0.3511], ["P", "18f", 0.0007, 0.2816, 0.2493], ["O", "18f", 0.0062, 0.8184, 0.4025], ["O", "18f", 0.0537, 0.2103, 0.8973], ["O", "18f", 0.0738, 0.2145, 0.2002], ["O", "18f", 0.0458, 0.8384, 0.6968]], "relaxed_in": "r²SCAN", "starting_structure": "a calculated one from the Materials Project"}, "ground_state": {"method": "r²SCAN", "program": "dft", "energy_above_hull_meV_per_atom": 0, "band_gap_eV": 3.2, "magnetic_order": "none"}, "notes_on_the_results": {"notes": ["At their nearest, the two edges' k-points lie 0.27 Å⁻¹ apart.", "Spin–orbit coupling doesn't change the gap in r²SCAN on this structure, and so is taken not to change HSE06's."], "on_the_method": {"known_error": "In our tests on 35 oxides of early transition metals to which it gave over 4 eV, HSE06's gap was always wider than the measured one, mostly an edge of absorption, by 1.0 eV on average."}}, "run_times": {"this_property": ["HSE06 single point with band energies (36 atoms, 16 k-points, bands at 5 k-points): 39 s on 16 vCPUs (Intel Xeon).", "r²SCAN+SOC single point with band energies (36 atoms, 25 k-points, with a search for the band edges over many further k-points): 30 s on 16 vCPUs (Intel Xeon).", "Together these used 18 vCPU-minutes.", "Of these, the runs added for a study of the band edges with spin–orbit coupling (methods run: r²SCAN+SOC) used 8.0 vCPU-minutes.", "A calculation may also rest on runs that weren't added for it."]}}